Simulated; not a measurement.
{"formula": "BaS3O9", "space_group": "P2_1", "property": "second-order optical susceptibility", "method": {"name": "r²SCAN perturbation theory to third order, for the electrons at low frequency with the ions held", "program": "The DFT code, with our own scripts for the figures over directions", "known_error": "In our tests on 17 crystals with gaps over 1.5 eV in r²SCAN, a main entry was typically 15% from the one measured with infrared light and at worst 3 times it, in NaNO₂, and small entries were far rougher."}, "notes": ["The response has local fields but no excitons, and keeps r²SCAN's own gap, which is about 3.4 eV on its k-mesh, though a mesh can miss the band edges.", "d is half of χ⁽²⁾, in Voigt's notation with x along a, y along b and z normal to both. Symmetry, and Kleinman's at low frequency, gives the entries that aren't listed, and all change sign in the inverted crystal.", "A powder's d is Kurtz and Perry's root mean square over orientations, which ignores phase matching. The largest d is a size, without its sign.", "Miller's ratio is the powder's d over the cube of the mean linear susceptibility.", "The remaining notes are on the crystal's structure and ground state.", "The gap in r²SCAN is typically 20 to 30% too narrow, by our tests."], "caution": "The crystal's structure or ground state is in some doubt; see the notes after the results.", "structure": {"cell": {"a": 8.088, "b": 7.867, "c": 7.592, "beta": 121.82}, "sites": [["Ba", "2a", 0.2745, 0, 0.3227], ["S", "2a", 0.1066, 0.136, 0.7299], ["S", "2a", 0.2145, 0.5145, 0.2502], ["S", "2a", 0.3748, 0.5221, 0.8743], ["O", "2a", 0.0718, 0.4971, 0.3401], ["O", "2a", 0.0903, 0.5546, 0.0325], ["O", "2a", 0.0181, 0.3013, 0.7036], ["O", "2a", 0.3081, 0.6905, 0.795], ["O", "2a", 0.166, 0.0966, 0.5864], ["O", "2a", 0.2503, 0.0945, 0.944], ["O", "2a", 0.3083, 0.3498, 0.2993], ["O", "2a", 0.3533, 0.6497, 0.3688], ["O", "2a", 0.4278, 0.4149, 0.7565]], "relaxed_in": "r²SCAN", "starting_structure": "a calculated one from the Alexandria database"}, "values": {"powder_d_pm_per_V": 0.91, "largest_d_with_pump_and_harmonic_polarised_alike_pm_per_V": 1.66, "light_polarised_for_that_d": "along b", "d_pm_per_V": {"d22": -1.66, "d23": 0.73, "d16": -0.66, "d14": 0.01}, "refractive_indices_for_light_polarised": {"at θ = 13° from z and φ = 180° from x": 1.536, "along b": 1.56, "at θ = 77° from z and φ = 0° from x": 1.591}, "miller_ratio_pm_per_V": 0.304}, "ground_state": {"method": "r²SCAN", "program": "dft", "energy_above_hull_meV_per_atom": 3, "magnetic_order": "none"}, "notes_on_the_results": {"notes": ["The remaining notes are on the crystal's structure and ground state.", "The crystal's relaxation moved far from the starting structure."]}, "run_times": {"this_property": ["r²SCAN DFPT Raman tensors and χ⁽²⁾ with their ground state (26 atoms, 2×2×2 k-mesh, 3×3×3 k-mesh for the density and further k-points of its own for the field's response): 2.0 min on 16 vCPUs (Intel Xeon)."]}}